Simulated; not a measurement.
{"formula": "K4Br3Cl", "space_group": "Pm-3m", "property": "effective masses", "method": {"name": "r²SCAN+rVV10 without spin–orbit coupling or phonons, as the bare bands' conductivity masses, averaged over each edge's carriers at 300 K", "program": "The DFT code and BoltzTraP2 26.3.1", "known_error": "We have no test on bands as narrow as its holes', whose masses depend strongly on the functional, and whose real carriers often hop as small polarons, while in our tests the electrons' masses of 12 semiconductors were 8% off HSE06's."}, "notes": ["The distance to the next band is the least at one k-point, among the states within 0.1 eV of the edge.", "Spin–orbit coupling splits a degenerate valence top, and in our tests on nine cubic crystals made the holes' density-of-states mass 1.8 times lighter.", "The remaining notes are on the crystal's structure and ground state.", "The gap of a halide in r²SCAN+rVV10 is typically 25 to 35% too narrow, by our tests."], "values": {"electron_mass_mₑ": 0.4, "electron_density_of_states_mass_mₑ": 0.4, "effective_density_of_conduction_states_at_300_K_per_cm3": 6.3e+18, "conduction_bottom_at": "Γ", "distance_to_the_next_conduction_band_eV": 1.1, "hole_mass_mₑ": 3.1, "hole_density_of_states_mass_mₑ": 5.7, "effective_density_of_valence_states_at_300_K_per_cm3": 3.4e+20, "valence_top_at": "Γ", "distance_to_the_next_valence_band_eV": 0.0}, "structure": {"cell": {"a": 6.472}, "sites": [["K", "1a", 0, 0, 0], ["K", "3c", 0, 0.5, 0.5], ["Br", "3d", 0.5, 0, 0], ["Cl", "1b", 0.5, 0.5, 0.5]], "relaxed_in": "r²SCAN+rVV10", "starting_structure": "a calculated one from the Open Quantum Materials Database"}, "ground_state": {"method": "r²SCAN+rVV10", "program": "dft", "energy_above_hull_meV_per_atom": 7, "magnetic_order": "none"}, "notes_on_the_results": {"notes": ["Three bands meet at the valence top, to within 5 meV.", "The remaining notes are on the crystal's structure and ground state.", "The crystal's relaxation began in space group Pm with 8 atoms in the primitive cell, and ended within 0.03 Å of the higher symmetry of space group Pm-3m."]}, "run_times": {"this_property": ["r²SCAN+rVV10 single point with band energies, 5 runs (8 atoms, 36 k-points): from 5 s (bands at 63 k-points) to 22 s (bands at 258 k-points) on 16 vCPUs, summing to 78 s.", "r²SCAN+rVV10 single point with band energies (8 atoms, 36 k-points, bands at 46 k-points): 25 s on 4 vCPUs (Intel Xeon).", "BoltzTraP2, band interpolation and Boltzmann transport (8 atoms, 10 bands, 620 irreducible k-points): 29 s on 4 vCPUs (AMD EPYC).", "Together these used 24 vCPU-minutes."]}}